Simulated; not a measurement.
{"formula": "Na3CeTh2Te6", "space_group": "C2/m", "property": "relaxed structure and formation energy", "method": {"name": "r²SCAN+rVV10", "program": "dft", "known_error": "On compounds with a large volume per atom in our tests, it missed measured formation enthalpies by 0.06 eV per atom and volumes by 1.7% on average. Its competing phases and elements may have used any of our builds. Put on one zero, their energies agreed within 0.13 meV per atom in nine of ten, but about one magnetic run in fifty ended in another state."}, "notes": ["A learned potential took the relaxation's first steps, and DFT finished it. No distortion of lower symmetry was looked for, except any that an order of spins or orbitals brings, so the crystal may be unstable against one.", "The hull is built from a list of measured and predicted phases of these elements, in the same method. Most of those were relaxed by a learned potential and then loosely by DFT, which in a few left the potential's cell as it was.", "In our tests the cohesive energies of Th to Cm missed by up to 1 eV per atom.", "The states at the Fermi level are averaged over about 0.1 eV.", "A label such as Na1 counts that element's sites, in the structure's order.", "The formation energy is relative to bcc Na, fcc Ce, fcc Th and trigonal Te.", "Our list of phases has no other structure of this formula, so none was compared.", "r²SCAN leaves the 4f electron of trivalent Ce at the Fermi level, which can make an insulator a metal. A partly filled 4f shell has several states in r²SCAN, and a calculation can end in one that is up to 0.1 eV per atom above the lowest.", "Thorium has no stable isotope, so this crystal is radioactive.", "r²SCAN+rVV10 can give a metal moments that are too large, or that the real one lacks, and can choose the wrong order.", "The moment on Ce is the spin alone, without the orbital moment, which opposes the spin and is usually larger."], "structure": {"cell": {"a": 7.687, "b": 13.359, "c": 8.007, "beta": 108.77}, "sites": [["Na", "2a", 0, 0, 0], ["Na", "4g", 0, 0.335, 0], ["Ce", "2d", 0, 0.5, 0.5], ["Th", "4h", 0, 0.1662, 0.5], ["Te", "4i", 0.2449, 0, 0.7489], ["Te", "8j", 0.2517, 0.3305, 0.7481]], "relaxed_in": "r²SCAN+rVV10", "before_relaxation": {"source": "a calculated one from the Alexandria database", "space_group": "C2/m", "cell": {"a": 7.708, "b": 13.35, "c": 8.151, "beta": 108.37}, "sites": [["Na", "2a", 0, 0, 0], ["Na", "4g", 0, 0.3342, 0], ["Ce", "2d", 0, 0.5, 0.5], ["Th", "4h", 0, 0.1666, 0.5], ["Te", "4i", 0.2445, 0, 0.7444], ["Te", "8j", 0.2499, 0.3315, 0.7441]]}}, "values": {"formation_energy_eV_per_atom": -1.378, "energy_above_hull_meV_per_atom": 35, "cohesive_energy_eV_per_atom": 4.33, "band_gap_eV": 0.0, "states_at_fermi_level_per_eV_per_atom": 0.71, "unenhanced_sommerfeld_coefficient_mJ_per_K2_per_mol_of_atoms": 1.66, "density_g_per_cm3": 6.14, "volume_Å3_per_atom": 32.44, "magnetic_order": "antiferromagnetic", "kind_of_order_is_decided_in_this_method": true, "net_moment_μB_per_formula_unit": 0.0, "dimensions_of_bonding": 3, "is_polar": false, "nearest_neighbours_Å": {"Na–Te": 3.17, "Th–Te": 3.17, "Ce–Te": 3.21}, "neighbours": {"Na1": "6 Te (2 at 3.17 and 4 at 3.22 Å) [NaTe₆ octahedron]", "Na2": "6 Te (2 at 3.18, 2 at 3.20 and 2 at 3.21 Å) [NaTe₆ octahedron]", "Ce": "6 Te (2 at 3.21 and 4 at 3.22 Å) [CeTe₆ octahedron]", "Th": "6 Te at 3.17 Å [ThTe₆ octahedron]", "Te1": "3 Na (1 at 3.17 and 2 at 3.20 Å), 2 Th at 3.17 Å and 1 Ce at 3.21 Å", "Te2": "2 Th at 3.17 Å, 3 Na (1 at 3.18, 1 at 3.21 and 1 at 3.22 Å) and 1 Ce at 3.22 Å"}, "lowest_mixture_of_other_formulas": [{"formula": "Na2ThTe3", "space_group": "C2/m", "share_of_atoms": 0.5, "formation_energy_eV_per_atom": -1.354, "structure_is_from": "Alexandria"}, {"formula": "NaCeTe2", "space_group": "Fd-3m", "share_of_atoms": 0.333, "formation_energy_eV_per_atom": -1.569, "structure_is_by_analogy": true}, {"formula": "ThTe", "space_group": "Pm-3m", "share_of_atoms": 0.167, "formation_energy_eV_per_atom": -1.277, "structure_is_from": "the Materials Project"}], "energy_above_that_mixture_meV_per_atom": 35}, "notes_on_the_results": {"notes": ["Through its 6 Te, each Na shares edges with 6 Na, 2 Ce and 4 Th, and corners with 2 Ce and 4 Th. Through its 6 Te, Ce shares edges with 6 Na and 6 Th, and corners with 6 Na. Through its 6 Te, Th shares edges with 6 Na, 3 Ce and 3 Th, and corners with 6 Na.", "Its bands and formation energy have no values with spin–orbit coupling, since the further runs for that didn't find the crystal's magnetic state again. Those runs have no gap, with the coupling or without it."]}, "run_times": {"relaxation_and_ground_state": ["The learned potential PET-MAD, first guess at the structure, which DFT may not use (12 atoms): 10 s on 4 vCPUs (Intel Xeon).", "r²SCAN+rVV10 single point (12 atoms, 3×3×3 k-mesh, spin-polarised): 6.1 min on 4 vCPUs (Intel Xeon).", "r²SCAN+rVV10 single point, 9 runs (spin-polarised): from 44 s (12 atoms, 96 k-points, light settings) to 15 min (24 atoms, 50 k-points, light settings) on 16 vCPUs, summing to 43 min.", "r²SCAN+rVV10 single point, 2 runs (24 atoms, 147 k-points, spin-polarised): 3.8 to 26 min each on 32 vCPUs (Intel Xeon).", "r²SCAN+rVV10 relaxation (12 atoms, 108 k-points, spin-polarised, 6 steps): 9.6 min on 16 vCPUs (Intel Xeon).", "r²SCAN+rVV10 single point, 3 runs (light settings): from 23 s (12 atoms, 100 k-points) to 2.6 min (24 atoms, 64 k-points, spin-polarised) on 16 vCPUs (Intel Xeon), summing to 5.5 min.", "r²SCAN+rVV10 single point with band energies, with its SCF unconverged (24 atoms, 147 k-points, bands at 119 k-points, spin-polarised): 32 min on 16 vCPUs (Intel Xeon).", "r²SCAN+rVV10 single point with band energies (24 atoms, 147 k-points, bands at 119 k-points, spin-polarised): 30 min on 32 vCPUs (Intel Xeon).", "r²SCAN+rVV10 single point with density of states (24 atoms, 30 k-points, 240-point k-mesh for the density of states, spin-polarised): 11 min on 16 vCPUs (Intel Xeon).", "r²SCAN+rVV10+SOC single point with density of states (24 atoms, 30 k-points, 240-point k-mesh for the density of states): 95 min on 32 vCPUs (Intel Xeon).", "Together these used 110 vCPU-hours."]}}